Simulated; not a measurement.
{"formula": "MoRhPd4", "space_group": "P2/m", "property": "Bader charges", "method": {"name": "r²SCAN, with Bader's analysis of the density", "program": "our DFT code", "known_error": "In our tests on over 100 crystals, our DFT code's and VASP's mean charges of an element differed by 0.01 e in the median, and by about 0.3 e at most, in perchlorates, where our DFT code's match a calculation with all the electrons."}, "notes": ["Sites are numbered by element in the order of the structure's list, and are given only where an element's atoms differ by 0.05 e or more.", "A Bader charge is not an oxidation state: in a salt it's usually smaller, and in an alloy it also counts how the atoms share the space.", "Our own script averages the atoms' charges, and gives any maximum of the density on a bond between two like atoms of a non-metal or metalloid to those atoms.", "Electrons between the atoms, as in an electride, count as an atom's unless the density has a maximum there."], "caution": "The crystal's structure or ground state is in some doubt; see the notes after the results.", "values": {"mean_charges_e": {"Mo": 0.89, "Rh": -0.26, "Pd": -0.16}, "charges_of_unlike_sites_e": {"Pd1": -0.13, "Pd2": -0.19}, "mean_basin_volumes_Å3": {"Mo": 13.4, "Rh": 15.0, "Pd": 15.0}}, "structure": {"cell": {"a": 4.761, "b": 2.75, "c": 6.745, "beta": 90.18}, "sites": [["Mo", "1a", 0, 0, 0], ["Rh", "1e", 0.5, 0.5, 0], ["Pd", "2m", 0.3274, 0, 0.3252], ["Pd", "2n", 0.1667, 0.5, 0.6717]], "relaxed_in": "r²SCAN", "starting_structure": "a calculated one from the Alexandria database"}, "ground_state": {"method": "r²SCAN", "program": "our DFT code", "energy_above_hull_meV_per_atom": 85, "magnetic_order": "ferromagnetic", "kind_of_order_is_decided_in_this_method": false}, "notes_on_the_results": {"notes": ["The remaining notes are on the crystal's structure and ground state.", "The magnetic order is undecided, since the lowest states are too close to rank with confidence. DFT often gives a metal weak moments that the real one lacks, so this one's may not be real."]}, "run_times": {"this_property": ["Our DFT code, r²SCAN single point with Bader charges (6 atoms, 972 k-points, spin-polarised): 43 s on 16 vCPUs (AMD EPYC)."]}}